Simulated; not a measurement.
{"formula": "TiPdZn", "space_group": "Ama2", "property": "plasma frequency and Fermi velocity", "method": {"name": "r²SCAN", "program": "The DFT code and BoltzTraP2 26.3.1", "known_error": "In our tests on 28 metals, its plasma frequencies missed the measured ones by 13% in the median and were mostly too high, most of all in the magnets Fe and FeSn, at 1.7 and 2.6 times the measured."}, "notes": ["BoltzTraP2 interpolated the bands from 504 irreducible k-points. The sums over the Fermi surface are at 300 K, without spin–orbit coupling. The plasma frequency is Drude's, unscreened. All electrons are taken to have one mean free path λ, which isn't calculated. Correlations that make electrons heavier are left out.", "These are the figures of the magnetic order that is given, and can change much with that order.", "The remaining notes are on the crystal's structure and ground state.", "r²SCAN can give a metal moments that are too large, or that the real one lacks, and can choose the wrong order."], "caution": "The crystal's structure or ground state is in some doubt; see the notes after the results.", "values": {"plasma_frequency_eV": 2.56, "rms_fermi_velocity_1e5_m_per_s": 3.01, "resistivity_times_mean_free_path_1e-16_ohm_m2": 23.1, "lowest_plasma_frequency_eV": 1.74, "highest_plasma_frequency_eV": 3.29, "resistivity_times_mean_free_path_along_best_axis_1e-16_ohm_m2": 14.5, "resistivity_times_mean_free_path_along_worst_axis_1e-16_ohm_m2": 48.2}, "structure": {"cell": {"a": 4.586, "b": 4.694, "c": 8.29}, "sites": [["Ti", "4b", 0.25, 0.2087, 0], ["Pd", "4b", 0.25, 0.1991, 0.3274], ["Zn", "4b", 0.25, 0.2027, 0.6686]], "relaxed_in": "r²SCAN", "starting_structure": "a calculated one from the Alexandria database"}, "ground_state": {"method": "r²SCAN", "program": "dft", "energy_above_hull_meV_per_atom": 21, "magnetic_order": "antiferromagnetic"}, "notes_on_the_results": {"notes": ["The plasma frequency is 3.29 eV along a, 2.41 along b and 1.74 along c, with a root mean square of 2.56. On their own k-mesh, these sums have 0.41 states per eV and atom at the Fermi level.", "The resistivity times λ is 14.5 × 10⁻¹⁶ Ω m² along a, 25.0 along b and 48.2 along c, with a harmonic mean of 23.1.", "The remaining notes are on the crystal's structure and ground state.", "The crystal lies 21 meV per atom above another structure of this formula, one built by analogy with a form of TiPtAl, in space group P6_3/mmc."]}, "run_times": {"this_property": ["r²SCAN single point with band energies, 5 runs (12 atoms, 486 k-points, spin-polarised): from 43 s (bands at 320 k-points) to 85 s (bands at 504 k-points) on 16 vCPUs, summing to 5.5 min.", "BoltzTraP2, band interpolation and Boltzmann transport, 3 runs (12 atoms, 16 bands): from 2 s (80 irreducible k-points) to 6 s (504 irreducible k-points) on 4 vCPUs, summing to 10 s.", "Together these used 88 vCPU-minutes."]}}